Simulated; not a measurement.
{"formula": "SrCaSb", "space_group": "I4/mmm", "property": "Seebeck coefficient against doping and temperature", "of": {"carriers": "electrons"}, "method": {"name": "Boltzmann equation at a constant relaxation time, on HSE06's bands with spin–orbit coupling, as our own script fitted them to its levels and r²SCAN's", "program": "The DFT code and BoltzTraP2 26.3.1", "known_error": "In our tests on 16 doped crystals with gaps under 1 eV in r²SCAN, it missed 66 measured coefficients by 20 μV/K in the median, and nine in ten by under 70."}, "notes": ["BoltzTraP2 interpolated the bands from 142 k-points that symmetry leaves distinct, and misses further points near the edges by about 5 meV.", "The undoped values hang on the gap, and the coefficient above all on the assumption that electrons and holes have the same relaxation time. At 300 K they hold only for a perfect crystal, since a real one's defects can outnumber so few carriers. At 300 K the coefficient can be tens of μV/K off, since the sums count no state over 18 kT from the Fermi level.", "Each mass is that of one parabolic band with as many electrons and the same conductivity or Seebeck coefficient. Those are of the electrons alone, and count the undoped crystal's own among them.", "The values without an axis are for grains of all orientations side by side.", "While one sign of carrier conducts, the coefficient depends on how the relaxation time changes with energy, and not on its length. The second set of values has scattering in proportion to the density of states, which in doped crystals missed measurements by more, nearly always falling short, and sometimes had the wrong sign.", "Doping only moves the Fermi level in the static crystal's bands, which is crude at 10²¹ per cm³. Phonon drag and polarons are left out, and whether the crystal can be so doped or so heated isn't calculated."], "caution": "The crystal's structure or ground state is in some doubt; see the notes after the results.", "values": {"net_doping_per_cm3": [1e+18, 1e+19, 1e+20, 1e+21], "seebeck_coefficient_microvolt_per_K": {"300 K": [-476, -282, -121, -39], "600 K": [-508, -395, -214, -78], "900 K": [-330, -370, -270, -112]}, "seebeck_coefficient_with_scattering_by_density_of_states_microvolt_per_K": {"300 K": [-390, -206, -55, -20], "600 K": [-470, -306, -128, -40], "900 K": [-352, -328, -186, -61]}, "seebeck_coefficient_by_axis_microvolt_per_K": {"a": {"300 K": [-473, -282, -126, -46], "600 K": [-508, -402, -223, -87], "900 K": [-326, -374, -280, -119]}, "c": {"300 K": [-481, -284, -112, -17], "600 K": [-508, -378, -193, -49], "900 K": [-343, -360, -243, -84]}}, "conductivity_over_relaxation_time_1e18_per_ohm_m_s": {"300 K": [0.078, 0.77, 6.9, 46], "600 K": [0.089, 0.63, 5.9, 43], "900 K": [0.58, 0.86, 5.2, 41]}, "conductivity_over_relaxation_time_by_axis_1e18_per_ohm_m_s": {"a": {"300 K": [0.079, 0.77, 6.9, 52], "600 K": [0.091, 0.65, 6.1, 50], "900 K": [0.63, 0.93, 5.6, 48]}, "c": {"300 K": [0.078, 0.78, 6.9, 33], "600 K": [0.083, 0.6, 5.4, 30], "900 K": [0.48, 0.72, 4.3, 27]}}, "undoped_seebeck_coefficient_microvolt_per_K": {"300 K": -709, "600 K": -414, "900 K": -321}, "undoped_seebeck_coefficient_with_scattering_by_density_of_states_microvolt_per_K": {"300 K": -985, "600 K": -508, "900 K": -354}, "undoped_seebeck_coefficient_by_axis_microvolt_per_K": {"a": {"300 K": -665, "600 K": -397, "900 K": -316}, "c": {"300 K": -803, "600 K": -452, "900 K": -337}}, "undoped_conductivity_over_relaxation_time_1e18_per_ohm_m_s": {"300 K": 6e-05, "600 K": 0.05, "900 K": 0.56}, "undoped_conductivity_over_relaxation_time_by_axis_1e18_per_ohm_m_s": {"a": {"300 K": 6.1e-05, "600 K": 0.052, "900 K": 0.61}, "c": {"300 K": 5.7e-05, "600 K": 0.045, "900 K": 0.46}}, "undoped_carriers_of_each_sign_per_cm3": {"300 K": 640000000000000.0, "600 K": 6.6e+17, "900 K": 8.9e+18}, "fermi_level_above_the_conduction_band_bottom_eV": {"300 K": [-0.07, -0.01, 0.08, 0.27], "600 K": [-0.2, -0.09, 0.04, 0.26], "900 K": [-0.21, -0.18, -0.02, 0.24]}, "conductivity_mass_in_electron_masses": {"300 K": [0.36, 0.36, 0.41, 0.62], "600 K": [0.44, 0.45, 0.48, 0.65], "900 K": [0.53, 0.53, 0.55, 0.69]}, "seebeck_mass_in_electron_masses": {"300 K": [0.87, 0.89, 0.98, 1.3], "600 K": [1.1, 1.1, 1.2, 1.4], "900 K": [1.2, 1.2, 1.3, 1.4]}, "highest_power_factor_over_relaxation_time_1e10_W_per_m_K2_s": {"300 K": 12, "600 K": 33, "900 K": 55}, "doping_at_that_power_factor_per_cm3": {"300 K": 4e+20, "600 K": 4e+20, "900 K": 5e+20}, "seebeck_coefficient_at_that_power_factor_microvolt_per_K": {"300 K": -76, "600 K": -130, "900 K": -150}, "with_a_coefficient_of_at_least_100_microvolt_per_K": {"highest_power_factor_over_relaxation_time_1e10_W_per_m_K2_s": {"300 K": 11}, "doping_at_that_power_factor_per_cm3": {"300 K": 2e+20}, "seebeck_coefficient_at_that_power_factor_microvolt_per_K": {"300 K": -100}}, "gap_of_these_bands_eV": 0.59}, "structure": {"cell": {"a": 4.866, "c": 17.274}, "sites": [["Sr", "4e", 0, 0, 0.1744], ["Ca", "4c", 0, 0.5, 0], ["Sb", "4e", 0, 0, 0.3692]], "relaxed_in": "r²SCAN+rVV10", "starting_structure": "a calculated one from the Alexandria database"}, "ground_state": {"method": "r²SCAN+rVV10", "program": "dft", "energy_above_hull_meV_per_atom": 0, "magnetic_order": "none"}, "notes_on_the_results": {"notes": ["The bands are r²SCAN's, corrected by a fit to HSE06's own levels at 63 k-points. Near the edges the fit misses a point that is left out of it by about 17 meV, on average.", "The bands have a gap of 0.59 eV, against a gap of 0.33 eV in r²SCAN with spin–orbit coupling.", "Within 0.3 eV of their bottom, the conduction bands have minima at the zone-boundary point k = (0, 0, 1) (one valley), at the zone-boundary point k = (0.5, 0.5, 0) (2 valleys, 0.02 eV higher) and at a point near k = (0.5, 0.5, 0.17) (4 valleys, 0.14 eV higher). Here k is in the reciprocal axes of the conventional cell. Near the conduction band's bottom the fit misses one of HSE06's own levels by 35 meV, so a valley there may be only the fit's, and the electrons' masses and coefficients may be well off. Valleys with a barrier of under 15 meV between them count as one.", "The undoped crystal's own electrons and holes change the coefficient by 10 μV/K or more up to 10¹⁸ per cm³ at 600 K and up to 10¹⁹ at 900 K, and the second set's often at heavier doping and lower temperature too. Those values hang on the gap, and on giving electrons and holes the same relaxation time.", "The highest power factor is sought among the dopings of 10¹⁷ to 10²¹ per cm³ that give the coefficient the carriers' own sign, and leave the Fermi level within 0.5 eV of the gap. At 300 K its coefficient is under 100 μV/K in size, so the carriers' own conduction of heat would leave a poor thermoelectric.", "The remaining notes are on the crystal's structure and ground state.", "In r²SCAN+rVV10, a gap as narrow as this crystal's is often half the real one, or less."]}, "run_times": {"this_property": ["r²SCAN single point, 2 runs (6 atoms): 6 s (75 k-points) and 10 s (243 k-points) on 4 vCPUs (AMD EPYC).", "r²SCAN single point with band energies, 2 runs (6 atoms, 147 k-points): 8 s (bands at 23 k-points) and 16 s (bands at 62 k-points) on 4 vCPUs (AMD EPYC).", "r²SCAN+SOC single point with band energies, 3 runs (6 atoms, 100 k-points): from 10 s (bands at 30 k-points) to 18 s (bands at 75 k-points) on 16 vCPUs (AMD EPYC), summing to 41 s.", "r²SCAN+SOC single point with band energies, 3 runs (6 atoms, 100 k-points): from 16 s (bands at 14 k-points) to 19 s (bands at 13 k-points) on 4 vCPUs (AMD EPYC), summing to 54 s.", "Gaussian-process model of a hybrid's correction to the bands, 4 runs: 1 s each on 4 vCPUs (Intel Xeon), summing to 4 s.", "HSE06+SOC single point with band energies, 3 runs (6 atoms, 32 k-points, light settings): from 43 s (bands at 21 k-points) to 51 s (bands at 17 k-points) on 16 vCPUs (AMD EPYC), summing to 2.4 min.", "BoltzTraP2, band interpolation and Boltzmann transport (6 atoms, 6 bands, 142 irreducible k-points): 3 s on 4 vCPUs (Intel Xeon).", "BoltzTraP2, band interpolation and search for valleys (6 atoms, 6 bands, 142 irreducible k-points): 2 s on 4 vCPUs (Intel Xeon).", "Together these used 56 vCPU-minutes."]}}